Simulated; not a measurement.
{"formula": "SbTeSe", "space_group": "C2/m", "property": "phonon spectrum", "method": {"name": "harmonic phonons by finite displacements in r²SCAN+rVV10", "program": "The DFT code for the forces and phonopy 4.13 for the interpolation, with our own scripts for the force constants and sums", "known_error": "In our tests on crystals that r²SCAN makes metals without moments, the entropy at 298 K was typically 2% from the measured one and at worst 13% too low (13 crystals), the highest optical frequency at Γ, without any longitudinal shift, typically 4% and at worst 14% (14), and the zone's boundary wasn't tested."}, "notes": ["The force constants are from frozen waves at 6 distinct wavevectors, on a superlattice that is at least 8 Å across. The softest waves were calculated again with more k-points.", "The electrons are smeared by 0.15 eV, which weakens any anomaly that comes from the Fermi surface.", "The sums over the modes are given whether or not the crystal survives to each temperature, and leave out anharmonicity, thermal expansion and the electrons' part.", "The k-points can move a metal's low modes far: in our tests a denser mesh raised one by half in one metal, and made a large imaginary one real in another.", "An instability that the Fermi surface causes between the calculated wavevectors could be missed, as could a weak one to a uniform strain.", "The Debye temperature is that of a Debye spectrum with the same mean frequency, and can lie far from the usual one, which rests on the sound waves.", "A negative frequency is an imaginary one.", "Wavevectors q are in the reciprocal axes of the conventional cell.", "The values leave out spin–orbit coupling."], "caution": "Some of these results are doubtful; see the notes after them.", "values": {"has_imaginary_modes": false, "highest_frequency_cm-1": 232, "optical_frequencies_at_gamma_cm-1": [40, 41, 62, 76, 92, 96, 101, 111, 121, 122, 146, 148, 152, 215, 228], "frequencies_at_zone_boundary_cm-1": {"q = (1, 0, 1/2)": [18, 21, 37, 40, 55, 60, 69, 87, 94, 100, 113, 117, 120, 138, 140, 168, 218, 230], "q = (1, 0, 0)": [20, 33, 39, 50, 62, 64, 80, 80, 95, 98, 109, 110, 121, 146, 159, 168, 217, 227], "q = (1/2, 1/2, 1/2)": [24, 37, 51, 61, 63, 71, 82, 86, 96, 103, 109, 117, 118, 136, 142, 151, 220, 221], "q = (1/2, 1/2, 0)": [27, 37, 48, 61, 73, 77, 86, 87, 91, 100, 109, 115, 120, 130, 138, 154, 221, 221], "q = (0, 0, 1/2)": [30, 34, 36, 45, 61, 71, 77, 85, 96, 101, 110, 111, 127, 144, 148, 165, 217, 232]}, "dispersion_cm-1": {"(ζ, 0, 0)": {"ζ = 0": [0, 0, 0, 40, 41, 62, 76, 92, 96, 101, 111, 121, 122, 146, 148, 152, 215, 228], "ζ = 1/4*": [-6, 8, 17, 38, 48, 62, 76, 92, 95, 100, 112, 117, 124, 147, 148, 156, 215, 228], "ζ = 1/2*": [10, 14, 32, 39, 60, 61, 74, 91, 94, 98, 112, 114, 124, 146, 153, 162, 216, 227], "ζ = 3/4*": [18, 26, 39, 44, 62, 68, 72, 86, 95, 97, 110, 111, 122, 146, 158, 167, 217, 227], "ζ = 1": [20, 33, 39, 50, 62, 64, 80, 80, 95, 98, 109, 110, 121, 146, 159, 168, 217, 227]}, "(0, ζ, 0)": {"ζ = 0": [0, 0, 0, 40, 41, 62, 76, 92, 96, 101, 111, 121, 122, 146, 148, 152, 215, 228], "ζ = 1/4*": [21, 30, 40, 63, 68, 80, 82, 89, 98, 102, 108, 118, 120, 129, 138, 148, 217, 224], "ζ = 1/2*": [28, 38, 44, 65, 67, 75, 87, 89, 93, 104, 105, 114, 122, 129, 139, 154, 221, 221], "ζ = 3/4*": [38, 48, 58, 59, 65, 67, 86, 94, 95, 101, 107, 115, 121, 130, 144, 158, 218, 225], "ζ = 1": [20, 33, 39, 50, 62, 64, 80, 80, 95, 98, 109, 110, 121, 146, 159, 168, 217, 227]}, "(0, 0, ζ)": {"ζ = 0": [0, 0, 0, 40, 41, 62, 76, 92, 96, 101, 111, 121, 122, 146, 148, 152, 215, 228], "ζ = 1/8*": [8, 12, 14, 39, 47, 63, 76, 93, 95, 100, 113, 118, 124, 145, 147, 155, 215, 228], "ζ = 1/4*": [18, 21, 28, 39, 59, 65, 74, 91, 96, 97, 113, 114, 125, 145, 147, 160, 216, 230], "ζ = 3/8*": [27, 29, 38, 40, 63, 71, 72, 88, 96, 99, 112, 112, 126, 144, 147, 164, 217, 231], "ζ = 1/2": [30, 34, 36, 45, 61, 71, 77, 85, 96, 101, 110, 111, 127, 144, 148, 165, 217, 232]}}, "density_of_states": {"bin_width_cm-1": 20, "percent_of_modes": [1, 9, 11, 14, 16, 16, 12, 8, 1, 0, 5, 6]}, "mean_frequency_cm-1": 105, "mean_frequency_by_element_cm-1": {"Sb": 97, "Te": 92, "Se": 125}, "debye_temperature_of_the_mean_frequency_K": 201, "widest_gap_cm-1": 46, "branch_groups": [{"branches": 16, "range_cm-1": [0, 169], "kinetic_energy_percent": {"Te": 37, "Sb": 33, "Se": 30}}, {"branches": 2, "range_cm-1": [215, 232], "kinetic_energy_percent": {"Se": 60, "Sb": 40}}], "zero_point_energy_meV_per_atom": 19.5, "vibrational_free_energy_meV_per_atom": {"50 K": 18, "100 K": 10, "200 K": -21, "298 K": -63, "600 K": -238, "1000 K": -529}, "vibrational_entropy_J_per_K_mol_atoms": {"50 K": 9.4, "100 K": 21.2, "200 K": 36.6, "298 K": 46.1, "600 K": 63.3, "1000 K": 76.0}, "isochoric_heat_capacity_J_per_K_mol_atoms": {"50 K": 13.3, "100 K": 20.3, "200 K": 23.5, "298 K": 24.3, "600 K": 24.8, "1000 K": 24.9}, "isochoric_specific_heat_at_298_K_J_per_g_K": 0.222, "mean_on_site_force_constant_N_per_m": {"Sb": 95, "Te": 75, "Se": 87}, "rms_displacement_along_one_axis_at_298_K_Å": null, "rms_displacement_along_one_axis_at_0_K_Å": null, "rms_displacement_by_axis_at_298_K_Å": null}, "structure": {"cell": {"a": 14.282, "b": 4.186, "c": 6.737, "beta": 114.72}, "sites": [["Sb", "4i", 0.2295, 0, 0.2387], ["Te", "4i", 0.4181, 0, 0.0624], ["Se", "4i", 0.1349, 0, 0.4889]], "relaxed_in": "r²SCAN+rVV10", "starting_structure": "a calculated one from the Alexandria database"}, "ground_state": {"method": "r²SCAN+rVV10", "program": "dft", "energy_above_hull_meV_per_atom": 48, "magnetic_order": "none"}, "notes_on_the_results": {"notes": ["No mode is imaginary at the wavevectors that were calculated. Between them the interpolation dips to 18i cm⁻¹ in a few modes, which is probably its own error. Calculated directly at q = (2/5, 0, 1/5), where it gave 17i, the lowest mode is 22 cm⁻¹.", "The zone's boundary is listed only where a wave doubles the cell. The softest mode there has 40% of its kinetic energy on Sb, 37% on Te and 23% on Se.", "The displacements are unsettled and may be far off, and the sums at 50 to 200 K are less sure than the rest, since they rest on the longest waves, which the interpolation makes too soft.", "It's calculated as a metal, without LO–TO splitting, so if the real crystal has a gap, the top of each band of modes may be too low.", "The dispersion's lines are in the reciprocal axes of the conventional cell, and run from Γ up to the wave that doubles the primitive cell. A point with * is interpolated, which is least sure for the lowest branches, and can make a real mode imaginary. On a superlattice under 10 Å across, a low mode with * can be off by half or more, as one was in our test of HfVGe. Here the interpolation may well make the lowest modes too soft.", "The remaining notes are on the crystal's structure and ground state.", "The ground state's bands, in r²SCAN+rVV10, touch or overlap only slightly, and that functional can close a real gap."]}, "run_times": {"this_property": ["r²SCAN+rVV10 single point, 78 runs: from 12 s (6 atoms, 720 k-points) to 3.2 min (30 atoms, 144 k-points) on 16 vCPUs (AMD EPYC), summing to 83 min.", "phonopy, phonon spectrum and thermal properties from given force constants (6 atoms): 1 s on 4 vCPUs (Intel Xeon).", "phonopy, phonon density of states from given force constants (6 atoms): 2 s on 4 vCPUs (Intel Xeon).", "phonopy, phonon dispersion from given force constants (6 atoms): 1 s on 4 vCPUs (Intel Xeon).", "Together these used 22 vCPU-hours."]}}